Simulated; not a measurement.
{"formula": "Ni4PtSe8", "space_group": "C2/m", "property": "orbital make-up of the electronic states", "method": {"name": "r²SCAN, with Löwdin's projections of the states", "program": "our DFT code", "known_error": "In our tests on 61 crystals, our DFT code and VASP agreed within 0.05 eV on a centre and 1 point on a share nine times in ten, but another choice of orbitals often changes a share by 10 to 60% of itself, and typically moves a centre by 0.1 eV, or by 0.3 for an early metal's d and 0.7 for a metal's p."}, "notes": ["Our DFT code projects the states on free atoms' orbitals, made orthogonal by Löwdin's method, and our own script averages over energy, so counts and shares are approximate.", "A shell's centre is the mean energy of the middle 80% of its filled states, over all its element's atoms, and its marks are the means around their 10% and 90% points. Its count includes its share of the bonds, so a formally empty shell has one too.", "Energies are from the Fermi level, and states are counted down to −12 eV, or −17 for Se 4p. A shell may have gaps between its marks, so its centre is a mean and needn't be a level. Weight in a distant band can pull a mark far out, and the centre too.", "Densities of states are of both spins, and are converged to about 5%, except beside narrow peaks and in dips. Those at the Fermi level are averaged over about 0.1 eV, so beside a steep edge they take in its tail.", "The rest of the states lies in shells that aren't named, such as most elements' outer s, or in no orbital, as between the atoms. Most metals' empty p shells aren't projected on, so their neighbours' counts and shares take in part of that weight.", "These states are calculated without spin–orbit coupling, which would split Pt 5d and Se 4p."], "caution": "The crystal's structure or ground state is in some doubt; see the notes after the results.", "structure": {"cell": {"a": 11.01, "b": 7.125, "c": 8.183, "beta": 130.76}, "sites": [["Ni", "4g", 0, 0.2668, 0], ["Ni", "4i", 0.2655, 0, 0.512], ["Pt", "2c", 0, 0, 0.5], ["Se", "4i", 0.0197, 0, 0.8311], ["Se", "4i", 0.4652, 0, 0.1699], ["Se", "8j", 0.2193, 0.251, 0.6725]], "relaxed_in": "r²SCAN", "starting_structure": "a calculated one from the Alexandria database"}, "values": {"filled_shells": {"Ni 3d": {"electrons_per_atom": 8.6, "centre_eV": -2.62, "lower_mark_eV": -4.4, "upper_mark_eV": -1.3}, "Pt 5d": {"electrons_per_atom": 8.7, "centre_eV": -3.95, "lower_mark_eV": -6.2, "upper_mark_eV": -1.4}, "Se 4p": {"electrons_per_atom": 4.4, "centre_eV": -3.91, "lower_mark_eV": -6.4, "upper_mark_eV": -1.0}}, "states_at_the_fermi_level_per_eV_per_atom": 0.56, "mean_states_per_eV_per_atom_in_ranges_from_the_fermi_level": {"−1.5 to 0 eV": 0.56, "−0.3 to 0 eV": 0.55, "0 to 0.3 eV": 0.55, "0 to 1.5 eV": 0.66}, "shares_at_the_fermi_level_percent": {"Se 4p": 53, "Ni 3d": 35, "Pt 5d": 6, "the rest": 6}, "states_at_the_fermi_level_per_eV_per_atom_of_its_element": {"Ni 3d": 0.64, "Pt 5d": 0.4, "Se 4p": 0.48}}, "ground_state": {"method": "r²SCAN", "program": "our DFT code", "energy_above_hull_meV_per_atom": 82, "magnetic_order": "antiferromagnetic", "kind_of_order_is_decided_in_this_method": false}, "notes_on_the_results": {"notes": ["Within 1.5 eV of the Fermi level the density of states, per eV and atom and averaged over about 0.1 eV, is highest (0.89) at +0.85 eV. It stays above half of that from −0.47 to +1.33 eV. Within 1.5 eV of the Fermi level it is lowest (0.36) at −0.65 eV.", "The remaining notes are on the crystal's structure and ground state.", "The magnetic order is undecided, since the lowest states are too close to rank with confidence. DFT often gives a metal weak moments that the real one lacks, so this one's may not be real."]}, "run_times": {"this_property": ["Our DFT code, r²SCAN single point with density of states, 2 runs (13 atoms, 12×12×12 k-mesh for the density of states, spin-polarised): 11 min (7×7×7 k-mesh) and 20 min (10×10×10 k-mesh) on 16 vCPUs (Intel Xeon)."]}}